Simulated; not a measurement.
{"formula": "Fe5Pt6Ge", "space_group": "Immm", "property": "electric field gradients and quadrupole couplings", "method": {"name": "r²SCAN", "program": "dft", "known_error": "These runs use the DFT code's usual PAW data, as the ground state did."}, "notes": ["The gradients are for atoms at rest. Vzz is the tensor's principal value of largest size. A coupling is the size of eQVzz/h, for the isotope's tabulated quadrupole moment Q (Stone, IAEA, INDC(NDS)-0833, 2021). A site's number counts its element's sites in the structure's order.", "Spin–orbit coupling is left out, which can move the gradients at and beside Pt. In our tests it moved some heavy elements' by next to nothing, and Bi's in Bi₂Se₃ by over half.", "The gradients are those of the magnetic state, whose order, uneven filling of the orbitals or slight distortion can give a site a gradient or an asymmetry that the structure's symmetry forbids. Where it makes a site's atoms differ, the largest is given. An NQR line leaves out the hyperfine field of that order, which would split it.", "The remaining notes are on the crystal's structure and ground state.", "r²SCAN puts the magnetic metals Cr, Fe and Co too low in energy beside many of their compounds, so one that has been made can seem unstable, most of all where that element is among its competing phases.", "r²SCAN can give a metal moments that are too large, or that the real one lacks, and can choose the wrong order."], "caution": "Some of these results are doubtful; see the notes after them.", "structure": {"cell": {"a": 3.889, "b": 7.432, "c": 11.701}, "sites": [["Fe", "2a", 0, 0, 0], ["Fe", "4i", 0, 0, 0.3164], ["Fe", "4j", 0.5, 0, 0.16], ["Pt", "4h", 0, 0.2408, 0.5], ["Pt", "8l", 0, 0.2565, 0.167], ["Ge", "2d", 0.5, 0, 0.5]], "relaxed_in": "r²SCAN", "starting_structure": "a calculated one from the Alexandria database"}, "values": {"sites": {"Fe1": {"Vzz_1e21_V_per_m2": 5.3, "asymmetry": 0.35}, "Fe2": {"Vzz_1e21_V_per_m2": -2.18, "asymmetry": 0.03}, "Fe3": {"Vzz_1e21_V_per_m2": 4.06, "asymmetry": 0.12}, "Pt1": {"Vzz_1e21_V_per_m2": 13.4, "asymmetry": 0.9, "Vzz_axis": "along b"}, "Pt2": {"Vzz_1e21_V_per_m2": 11.0, "asymmetry": 0.51, "Vzz_axis": "at 21° to its shortest bond (to Fe)"}, "Ge": {"Vzz_1e21_V_per_m2": 1.46, "asymmetry": 0.59, "isotope": "73Ge", "quadrupole_coupling_size_MHz": 6.93, "highest_NQR_line_MHz": 1.12}}}, "ground_state": {"method": "r²SCAN", "program": "dft", "energy_above_hull_meV_per_atom": 36, "magnetic_order": "ferromagnetic"}, "notes_on_the_results": {"notes": ["By Löwdin's projections in the DFT code, Pt1's d orbitals hold 9.05 electrons, and dxy + dx²−y² − (dxz + dyz)/2 − dz² is −0.04, with z along the axis of Vzz; Pt2's d orbitals hold 9.05 electrons, and dxy + dx²−y² − (dxz + dyz)/2 − dz² is 0.00, with z along the axis of Vzz. These counts move charge from anions to cations, so they compare only between sites with like neighbours, and to about 0.03 electron. A positive imbalance makes Vzz more positive, but uneven p orbitals, which aren't counted, often outweigh it.", "The gradient at Pt1 and Pt2 is what is left of large parts that cancel.", "At Fe1, Fe2, Fe3 and Ge, a coarser mesh of k-points may change the gradient by up to a quarter, or by 0.04 × 10²¹ V/m² where it is small.", "We haven't compared a gradient at Pt1 and Pt2 with measurement, so the known error doesn't cover it.", "Where the asymmetry is near 1, Vzz's sign and axis say little."]}, "run_times": {"this_property": ["r²SCAN single point with electric field gradients (12 atoms, 1,152 k-points, spin-polarised): 91 s on 16 vCPUs (Intel Xeon).", "r²SCAN single point with electric field gradients on a coarser k-mesh as a check (12 atoms, 540 k-points, spin-polarised): 2.9 min on 4 vCPUs (Intel Xeon).", "r²SCAN single point (12 atoms, 540 k-points, spin-polarised): 49 s on 16 vCPUs (AMD EPYC).", "Together these used 49 vCPU-minutes."]}}